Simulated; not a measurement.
{"formula": "Ga4Sb3As", "space_group": "I-42m", "property": "point defect", "of": {"defect": "Mg on Ga's site"}, "method": {"name": "HSE06 supercell at one k-point, with the atoms held where r²SCAN+rVV10 left them after a search in PBEsol, and corrected for its size", "program": "VASP 6.6.1, with our DFT code for the band gap and the permittivities, and pydefect 0.10.1 for the correction", "known_error": "Only two deep acceptors' levels were checked, which were 0.06 and 0.13 eV deeper than measured."}, "notes": ["Charges from +1 to −1 were calculated, in a supercell of 48 atoms whose images lie 11.2 Å apart. There, at one mean-value k-point, away from Γ, VASP relaxed six defect structures with PBEsol, and then, with r²SCAN+rVV10, the best at each charge that the defect held. A relaxation stops, often at its first step in the second functional, once it is predicted to gain under 4 meV more in the first or 8 meV in the second, and that gain is counted. One that runs out of steps may have up to 50 meV left. The size correction (after Kumagai and Oba) uses a static permittivity of 14.6, from our DFT code's perturbation theory with r²SCAN. That functional gives this crystal a direct gap of only 0.52 eV, so the permittivity is a rough one, from a coarse k-mesh that avoids the points of high symmetry.", "Only the nearest neighbours are listed, so longer bonds may be left out.", "A shallow level's depth isn't the hybrid's own, since the model takes its mass and permittivity from the study in r²SCAN.", "The remaining notes are on the crystal's structure and ground state.", "Without spin–orbit coupling, a narrow gap in r²SCAN+rVV10 of a compound of Sb, Te, Hg or Tl can be too wide as well as too narrow.", "With spin–orbit coupling a gap in r²SCAN+rVV10 is usually too narrow, so it needn't be nearer the real one than the gap without."], "caution": "Some of these results are doubtful; see the notes after them.", "values": {"host_band_gap_eV": 0.87, "stable_charges": [0, -1], "transition_levels": [{"charges": "0/-1", "above_valence_band_eV": 0.02, "below_conduction_band_eV": 0.85, "kind": "shallow acceptor"}]}, "structure": {"cell": {"a": 5.991, "c": 11.97}, "sites": [["Ga", "8i", 0.2371, 0.2371, 0.3794], ["Sb", "2a", 0, 0, 0], ["Sb", "4d", 0, 0.5, 0.25], ["As", "2b", 0, 0, 0.5]], "relaxed_in": "r²SCAN+rVV10", "starting_structure": "a calculated one from the Open Quantum Materials Database"}, "ground_state": {"method": "r²SCAN+rVV10", "program": "our DFT code", "energy_above_hull_meV_per_atom": 15, "magnetic_order": "none"}, "notes_on_the_results": {"notes": ["VASP then ran HSE06 on two of the defect's structures and on the perfect cell, with the atoms held. Those are the states that were stable in r²SCAN or might become so, and the hybrid hasn't tested any other charge. The valence-band top is the perfect cell's highest level, moved by r²SCAN's step from its k-point to the true top, and the gap of 0.9 eV is HSE06's by our DFT code. These values leave out spin–orbit coupling, which narrows the ground state's gap by 0.19 eV.", "As the Fermi level rises through the gap, the defect's charge goes from 0 to −1. (0/−1) is shallow: no deeper state of its hole was found, and a hydrogen-like model with a calculated band mass of 0.32 free-electron masses binds it by roughly 0.021 eV. No positive state was found to be stable in the gap.", "Counting from the valence-band top, the study from r²SCAN+rVV10's energies, in the same gap, has (0/−1) shallow, about 0.021 eV from the valence-band top by a hydrogen-like model.", "At a charge of −1, it has 1 As at 2.54 Å and 3 Sb at 2.71 to 2.74 Å, where Ga had 1 As at 2.47 Å and 3 Sb at 2.63 to 2.65 Å.", "In HSE06 some of the charge is in a band at a charge of 0, so that state is left out.", "These further numbers aren't settled. A state at a charge of 0 isn't counted, since some of the charge is in a band. If it is counted, then by HSE06's own states, at 0 and −1, (0/−1) lies 0.13 eV above the valence-band top. The energy of so spread a hole depends on the cell. At its one k-point, the perfect crystal's highest filled level lies 0.20 eV below the valence-band top, and the hole gains up to 0.10 eV by exchange with itself."]}, "run_times": {"this_property": ["Our DFT code, r²SCAN single point, 2 runs (8 atoms): 8 s (75 k-points) and 8 s (200 k-points) on 4 vCPUs (Intel Xeon 6975P-C).", "Our DFT code, r²SCAN single point with band energies, 3 runs (8 atoms): from 7 s (147 k-points, bands at 3 k-points) to 19 s (147 k-points, bands at 70 k-points) on 4 vCPUs, summing to 34 s.", "Our DFT code, HSE06 single point with band energies (8 atoms, 75 k-points, bands at 1 k-point): 43 s on 16 vCPUs (AMD EPYC).", "Our DFT code, r²SCAN DFPT permittivity and Born charges with their ground state (8 atoms, 75 k-points): 12 min on 4 vCPUs (AMD EPYC).", "Our DFT code, r²SCAN DFPT Γ-point phonons with their ground state (8 atoms, 75 k-points): 5.8 min on 16 vCPUs (AMD EPYC).", "pydefect, finite-size charge corrections, 6 runs: 2 to 3 s each on 4 vCPUs, summing to 13 s.", "Its runs, timed or not, include those on the perfect crystal, and the semilocal search for the defect's structures."]}}